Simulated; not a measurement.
{"material": "amorphous SiO₂/largely crystalline HfO₂ with an oxide layer of 75% Li and 25% Sr", "family": "dipole layers between amorphous silica and largely crystalline hafnia", "design": {"dopant": "Sr", "codopant": "Li", "share": 75}, "added_cations_1e14_per_cm2": {"Li": 5.44, "Sr": 1.81}, "method": "Learned potentials made this structure. NEP89 quenched the two films, and PET-MAD relaxed them, and then, with every mass set to 25 u, melted the middle of the stack at 5000 K, held it at 3200 K for 4.5 ps, cooled it to 1400 K in 9 ps and then to 100 K, and relaxed it. r²SCAN at 500 eV (PAW, Γ point, dipole correction) then relaxed it for up to 12 steps, towards 0.12 eV/Å. Atoms tagged 0 stayed where the potentials put them, and those tagged 2 moved as one body. The undoped stacks' and crystalline oxides' values were calculated beforehand in the DFT code, with the same PAW files. A threshold shift is the vacuum step of a blank, which is the same stack with a layer of HfO₂, less this stack's.", "check_against_measurements": "This method missed its check: for six elements, differences between mean shifts were 0.32 V off, where 0.25 was allowed and predicting no change gives 0.44. That supports a large change's direction, and not its size. The other quantities are unchecked. No measured shift was compared for Li. Measured with Sr alone, in other stacks: the most negative of five caps of unknown dose (Kirsch et al., Applied Physics Letters, 2008), whose shifts were 0.25 to 0.6 V in size (Sivasubramani et al., VLSI Symposium 2007).", "limits": "There is no silicon channel, gate metal or fixed charge, and the layer was put at the interface by hand. The potentials have no explicit long-range electrostatics. PET-MAD's energies favour large dipoles more than r²SCAN's do, so it probably exaggerates differences between layers. The slab's free faces can set its gap. The melt's height is fixed by an assumed volume for each oxide, which the added thickness mostly repeats.", "note": "This is one small glass. Its step scatters from glass to glass by 0.6 to 1.2 V, depending on the layer, so only the mean of many is a prediction. A state's shares are as the DFT code divides it among the atoms, and another division would give other shares.", "zero_of_the_shifts": "The blank only adds HfO₂ to HfO₂, which should shift nothing, yet its vacuum step lies 0.26 ± 0.05 V from that of the stack with no layer, for an unknown cause. So the zero of these shifts is unsure by about that much, and those from the blank were mostly more negative than the measured ones.", "threshold_shift_of_all_cells_V": {"mean": -1.035, "standard_error": 0.076, "cells": 128, "mean_from_the_stack_with_no_layer": -0.77}, "r2SCAN": {"vacuum_step_hafnia_less_silica_eV": -0.432, "slab_gap_eV": 4.295, "highest_filled_state_shares": {"Si": 0.0, "O": 0.92, "Hf": 0.05, "Li": 0.02, "Sr": 0.0}, "lowest_empty_state_shares": {"Si": 0.0, "O": 0.4, "Hf": 0.6, "Li": 0.0, "Sr": 0.0}, "threshold_shift_V": -1.542, "largest_force_left_eV_per_angstrom": 0.109, "dopants": {"Li": {"effective_coordination_number": 3.03, "oxygen_bond_angstrom": 1.975, "share_of_its_oxygens_on_Si": 0.74, "share_of_its_oxygens_on_Hf": 0.53}, "Sr": {"effective_coordination_number": 3.9, "oxygen_bond_angstrom": 2.485, "share_of_its_oxygens_on_Si": 0.86, "share_of_its_oxygens_on_Hf": 0.29}}, "Si_O_Si_bridges": 41, "oxygens_on_one_Si": 14, "O_O_bonds": 0}, "structure_from_the_learned_potentials": {"cell_angstrom": [10.5, 10.5, 28.0], "elements": "Si Si O O O Si O Si Si O O Si O O Si O O O O O O Si O O Si Si Si Si O O O Si O O O O Si O Si O O O O O Si O O O Si O O Si O Si O O Si O O O Si O Si O O O O O Si O Si O O O O Hf O Hf O Hf O O Hf O Hf Hf O O Hf O O O Hf O Hf O Hf O O O Hf O Hf O Hf Hf O Hf O O O O O O O O O O O O Hf O O O O Hf Hf O O Hf O O O Hf Hf Hf O Hf O O Hf O O O O Li Li Sr Li O O O Li Li O Li Sr", "tags": "0110110001000111101101101011110110011101111111001001001110100000110001002121111122221222211212122111112211122121112121212212121212222122211122111111111111111", "positions_angstrom": [[5.265, 9.789, 6.215], [7.463, 5.83, 9.233], [1.858, 3.61, 15.239], [4.364, 3.748, 6.62], [8.48, 5.145, 10.318], [0.546, 2.772, 12.201], [2.082, 4.79, 7.27], [4.171, 7.804, 8.228], [0.012, 1.104, 6.942], [5.986, 9.256, 11.014], [4.382, 6.175, 7.948], [0.307, 8.926, 5.95], [2.952, 1.602, 7.425], [8.693, 0.36, 14.28], [0.494, 7.302, 14.887], [7.763, 2.944, 14.163], [7.053, 5.395, 13.587], [5.263, 8.869, 7.592], [8.282, 2.694, 9.137], [0.953, 8.318, 13.67], [6.665, 4.502, 8.74], [5.461, 7.818, 10.759], [1.796, 2.92, 9.164], [0.81, 10.486, 6.053], [2.224, 9.418, 13.826], [8.231, 9.89, 6.187], [1.688, 4.73, 14.085], [6.419, 6.898, 13.362], [1.499, 4.014, 12.625], [10.226, 2.309, 13.481], [0.596, 0.721, 8.44], [6.493, 3.928, 14.092], [1.566, 0.093, 14.665], [3.448, 6.298, 5.579], [4.139, 8.991, 5.289], [7.434, 8.099, 13.237], [2.781, 0.705, 11.457], [6.412, 2.576, 10.834], [2.056, 1.378, 8.758], [2.722, 9.845, 12.306], [9.445, 8.467, 9.689], [1.41, 1.513, 11.712], [6.489, 6.905, 9.873], [6.27, 0.872, 12.892], [9.293, 3.838, 9.803], [4.022, 1.681, 11.684], [1.498, 8.148, 5.159], [10.365, 4.466, 8.746], [8.984, 1.922, 14.488], [6.758, 9.815, 5.528], [2.825, 8.132, 7.37], [6.643, 2.985, 9.302], [8.307, 6.558, 8.04], [2.994, 7.885, 5.762], [4.076, 7.873, 9.837], [2.702, 0.372, 9.839], [5.555, 2.027, 12.114], [8.932, 0.849, 6.579], [4.038, 7.784, 17.23], [9.318, 9.075, 5.261], [3.603, 5.219, 6.84], [0.397, 2.699, 6.831], [4.455, 2.186, 7.226], [5.073, 0.924, 6.389], [5.4, 3.459, 12.951], [10.017, 3.14, 11.036], [5.297, 2.321, 8.625], [10.45, 8.149, 7.368], [1.056, 3.74, 7.94], [5.277, 6.844, 12.134], [9.045, 8.014, 8.198], [8.076, 9.159, 7.62], [2.113, 5.805, 22.781], [1.293, 2.077, 17.91], [9.109, 5.805, 22.778], [8.887, 8.719, 17.318], [3.675, 10.332, 17.078], [3.924, 6.308, 18.753], [9.309, 7.221, 18.654], [7.328, 0.829, 18.64], [9.102, 2.995, 22.837], [2.108, 0.554, 22.787], [0.36, 1.846, 22.415], [0.364, 0.593, 20.832], [9.041, 3.455, 17.472], [9.115, 9.684, 21.318], [9.114, 0.556, 22.789], [0.359, 3.319, 21.029], [3.861, 7.094, 22.413], [5.675, 4.033, 15.45], [3.492, 8.665, 14.507], [5.61, 8.244, 22.84], [7.352, 6.199, 18.731], [5.606, 0.554, 22.774], [2.292, 8.952, 17.396], [7.368, 0.587, 20.831], [2.112, 4.432, 21.31], [9.123, 4.703, 19.233], [2.173, 4.72, 19.141], [1.703, 7.375, 15.998], [5.684, 3.516, 17.429], [5.599, 10.052, 19.148], [9.106, 4.43, 21.312], [7.347, 5.841, 20.831], [0.396, 5.992, 18.789], [4.038, 0.86, 18.703], [0.281, 4.72, 17.236], [5.604, 4.434, 21.314], [2.113, 2.997, 22.838], [0.44, 5.764, 14.35], [2.111, 8.247, 22.839], [0.332, 9.713, 17.246], [2.14, 10.121, 19.166], [7.295, 2.342, 17.15], [7.365, 8.565, 21.028], [9.161, 1.932, 18.805], [5.606, 5.802, 22.792], [9.016, 9.894, 19.148], [3.849, 0.585, 20.826], [7.531, 4.868, 17.189], [5.611, 9.676, 21.31], [5.603, 2.995, 22.838], [1.997, 7.332, 18.732], [3.862, 8.561, 21.021], [7.482, 10.132, 17.013], [3.856, 1.845, 22.407], [2.192, 3.736, 17.26], [3.858, 3.309, 21.013], [5.641, 7.203, 19.179], [7.36, 7.094, 22.415], [0.364, 8.565, 21.018], [0.365, 5.842, 20.826], [7.353, 3.315, 21.019], [0.26, 0.63, 18.736], [0.364, 7.098, 22.409], [2.112, 9.683, 21.312], [3.865, 5.838, 20.829], [3.786, 6.853, 15.44], [5.695, 2.03, 18.966], [3.058, 5.601, 13.979], [7.356, 1.848, 22.409], [9.116, 8.245, 22.841], [3.712, 5.266, 16.966], [5.573, 4.746, 19.049], [7.266, 7.526, 17.179], [10.254, 9.882, 14.714], [5.727, 8.587, 17.921], [8.117, 9.767, 11.641], [1.082, 1.805, 15.175], [9.648, 7.89, 15.557], [5.66, 7.071, 14.811], [9.695, 2.318, 15.899], [0.596, 9.182, 9.213], [7.272, 6.244, 15.811], [3.85, 2.581, 17.451], [4.215, 5.065, 12.539], [6.346, 9.884, 14.741]]}, "structure_after_r2SCAN": {"cell_angstrom": [10.5, 10.5, 28.0], "elements": "Si Si O O O Si O Si Si O O Si O O Si O O O O O O Si O O Si Si Si Si O O O Si O O O O Si O Si O O O O O Si O O O Si O O Si O Si O O Si O O O Si O Si O O O O O Si O Si O O O O Hf O Hf O Hf O O Hf O Hf Hf O O Hf O O O Hf O Hf O Hf O O O Hf O Hf O Hf Hf O Hf O O O O O O O O O O O O Hf O O O O Hf Hf O O Hf O O O Hf Hf Hf O Hf O O Hf O O O O Li Li Sr Li O O O Li Li O Li Sr", "tags": "0110110001000111101101101011110110011101111111001001001110100000110001002121111122221222211212122111112211122121112121212212121212222122211122111111111111111", "positions_angstrom": [[5.265, 9.789, 6.215], [7.452, 5.842, 9.233], [1.901, 3.907, 15.345], [4.364, 3.748, 6.62], [8.475, 5.186, 10.32], [0.585, 2.989, 12.296], [2.082, 4.79, 7.27], [4.171, 7.804, 8.228], [0.012, 1.104, 6.942], [6.058, 9.345, 10.859], [4.382, 6.175, 7.948], [0.307, 8.926, 5.95], [2.952, 1.602, 7.425], [8.749, 0.61, 14.452], [0.559, 7.592, 14.998], [7.809, 3.164, 14.216], [7.068, 5.597, 13.588], [5.263, 8.869, 7.592], [8.291, 2.708, 9.203], [1.038, 8.583, 13.771], [6.665, 4.502, 8.74], [5.49, 7.903, 10.735], [1.801, 2.924, 9.15], [0.81, 10.486, 6.053], [2.304, 9.676, 13.935], [8.231, 9.89, 6.187], [1.714, 5.008, 14.178], [6.444, 7.107, 13.4], [1.496, 4.269, 12.722], [10.278, 2.523, 13.581], [0.596, 0.721, 8.44], [6.536, 4.141, 14.151], [1.662, 0.356, 14.786], [3.448, 6.298, 5.579], [4.139, 8.991, 5.289], [7.449, 8.315, 13.26], [2.807, 0.897, 11.518], [6.402, 2.688, 10.866], [2.056, 1.378, 8.758], [2.767, 10.068, 12.403], [9.446, 8.462, 9.685], [1.471, 1.746, 11.801], [6.456, 6.894, 9.875], [6.293, 0.998, 12.926], [9.302, 3.878, 9.839], [4.054, 1.87, 11.718], [1.498, 8.148, 5.159], [10.365, 4.466, 8.746], [9.041, 2.177, 14.609], [6.758, 9.815, 5.528], [2.825, 8.132, 7.37], [6.641, 3.001, 9.322], [8.307, 6.558, 8.04], [2.994, 7.885, 5.762], [4.085, 7.911, 9.833], [2.696, 0.474, 9.92], [5.581, 2.181, 12.181], [8.932, 0.849, 6.579], [4.12, 8.107, 17.303], [9.318, 9.075, 5.261], [3.603, 5.219, 6.84], [0.397, 2.699, 6.831], [4.455, 2.186, 7.226], [5.073, 0.924, 6.389], [5.446, 3.609, 13.026], [10.052, 3.27, 11.103], [5.297, 2.321, 8.625], [10.45, 8.149, 7.368], [1.056, 3.74, 7.94], [5.302, 7.041, 12.174], [9.045, 8.014, 8.198], [8.076, 9.159, 7.62], [2.198, 6.196, 22.889], [1.333, 2.432, 17.984], [9.193, 6.196, 22.886], [8.969, 9.08, 17.421], [3.775, 10.665, 17.185], [4.016, 6.664, 18.855], [9.39, 7.588, 18.748], [7.41, 1.19, 18.748], [9.186, 3.387, 22.945], [2.192, 0.946, 22.895], [0.444, 2.238, 22.523], [0.448, 0.984, 20.94], [9.119, 3.806, 17.585], [9.2, 10.075, 21.426], [9.198, 0.947, 22.897], [0.444, 3.71, 21.137], [3.945, 7.486, 22.522], [5.744, 4.278, 15.52], [3.584, 8.944, 14.61], [5.695, 8.636, 22.949], [7.433, 6.564, 18.827], [5.691, 0.945, 22.882], [2.372, 9.299, 17.489], [7.453, 0.979, 20.939], [2.196, 4.823, 21.418], [9.204, 5.074, 19.334], [2.247, 5.081, 19.24], [1.775, 7.669, 16.104], [5.75, 3.858, 17.542], [5.685, 10.414, 19.26], [9.191, 4.821, 21.42], [7.431, 6.232, 20.939], [0.478, 6.356, 18.894], [4.12, 1.202, 18.807], [0.358, 5.082, 17.343], [5.688, 4.826, 21.422], [2.198, 3.388, 22.946], [0.478, 6.054, 14.457], [2.195, 8.638, 22.948], [0.417, 10.064, 17.341], [2.227, 10.486, 19.261], [7.374, 2.696, 17.271], [7.45, 8.956, 21.137], [9.245, 2.293, 18.914], [5.69, 6.194, 22.9], [9.102, 10.257, 19.25], [3.933, 0.977, 20.934], [7.591, 5.214, 17.292], [5.696, 10.067, 21.418], [5.688, 3.386, 22.946], [2.08, 7.695, 18.831], [3.946, 8.952, 21.129], [7.562, 10.484, 17.131], [3.94, 2.236, 22.515], [2.26, 4.082, 17.365], [3.942, 3.7, 21.121], [5.726, 7.566, 19.278], [7.444, 7.485, 22.524], [0.448, 8.956, 21.127], [0.45, 6.233, 20.934], [7.438, 3.706, 21.127], [0.339, 0.98, 18.841], [0.448, 7.49, 22.517], [2.197, 10.074, 21.42], [3.95, 6.229, 20.938], [3.843, 7.129, 15.547], [5.772, 2.394, 19.07], [3.089, 5.877, 14.071], [7.441, 2.24, 22.518], [9.2, 8.636, 22.949], [3.806, 5.58, 17.064], [5.648, 5.11, 19.152], [7.344, 7.879, 17.255], [10.338, 10.159, 14.822], [5.794, 8.946, 18.028], [8.096, 9.945, 11.654], [1.165, 2.077, 15.327], [9.729, 8.224, 15.658], [5.712, 7.284, 14.86], [9.741, 2.651, 15.999], [0.618, 9.102, 9.266], [7.29, 6.553, 15.924], [3.907, 2.923, 17.586], [4.234, 5.278, 12.642], [6.43, 10.101, 14.875]]}, "run_times": ["melt and quench of 2 cells with the learned potential PET-MAD, 64 runs (157 atoms): 3,216 to 5,076 s each on 4 vCPUs (AMD EPYC).", "r²SCAN relaxation, 128 runs (157 atoms): 80 to 782 s each on 16 vCPUs (AMD EPYC, Intel Xeon).", "HSE06 single point, 4 runs (157 atoms): 375 to 654 s each on 16 vCPUs (AMD EPYC)."]}